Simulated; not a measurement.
{"material": "amorphous SiO₂/largely crystalline HfO₂ with an oxide layer of 75% Ga and 25% Ge", "family": "dipole layers between amorphous silica and largely crystalline hafnia", "design": {"dopant": "Ge", "codopant": "Ga", "share": 75}, "added_cations_1e14_per_cm2": {"Ga": 5.44, "Ge": 1.81}, "method": "Learned potentials made this structure. NEP89 quenched the two films, and PET-MAD relaxed them, and then, with every mass set to 25 u, melted the middle of the stack at 5000 K, held it at 3200 K for 4.5 ps, cooled it to 1400 K in 9 ps and then to 100 K, and relaxed it. r²SCAN at 500 eV (PAW, Γ point, dipole correction) then relaxed it for up to 12 steps, towards 0.12 eV/Å. Atoms tagged 0 stayed where the potentials put them, and those tagged 2 moved as one body. The undoped stacks' and crystalline oxides' values were calculated beforehand in the DFT code, with the same PAW files. A threshold shift is the vacuum step of a blank, which is the same stack with a layer of HfO₂, less this stack's.", "check_against_measurements": "This method missed its check: for six elements, differences between mean shifts were 0.32 V off, where 0.25 was allowed and predicting no change gives 0.44. That supports a large change's direction, and not its size. The other quantities are unchecked. No measured shift was compared for Ga. No measured shift was compared for Ge.", "limits": "There is no silicon channel, gate metal or fixed charge, and the layer was put at the interface by hand. The potentials have no explicit long-range electrostatics. PET-MAD's energies favour large dipoles more than r²SCAN's do, so it probably exaggerates differences between layers. The slab's free faces can set its gap. The melt's height is fixed by an assumed volume for each oxide, which the added thickness mostly repeats.", "note": "This is one small glass. Its step scatters from glass to glass by 0.6 to 1.2 V, depending on the layer, so only the mean of many is a prediction. A state's shares are as the DFT code divides it among the atoms, and another division would give other shares.", "zero_of_the_shifts": "The blank only adds HfO₂ to HfO₂, which should shift nothing, yet its vacuum step lies 0.26 ± 0.05 V from that of the stack with no layer, for an unknown cause. So the zero of these shifts is unsure by about that much, and those from the blank were mostly more negative than the measured ones.", "threshold_shift_of_all_cells_V": {"mean": 0.175, "standard_error": 0.072, "cells": 128, "mean_from_the_stack_with_no_layer": 0.44}, "r2SCAN": {"vacuum_step_hafnia_less_silica_eV": -2.71, "slab_gap_eV": 3.581, "highest_filled_state_shares": {"O": 0.95, "Si": 0.01, "Hf": 0.02, "Ga": 0.02, "Ge": 0.0}, "lowest_empty_state_shares": {"O": 0.4, "Si": 0.0, "Hf": 0.6, "Ga": 0.0, "Ge": 0.0}, "threshold_shift_V": 1.914, "largest_force_left_eV_per_angstrom": 0.094, "dopants": {"Ga": {"effective_coordination_number": 3.74, "oxygen_bond_angstrom": 1.847, "share_of_its_oxygens_on_Si": 0.05, "share_of_its_oxygens_on_Hf": 0.74}, "Ge": {"effective_coordination_number": 3.89, "oxygen_bond_angstrom": 1.751, "share_of_its_oxygens_on_Si": 0.0, "share_of_its_oxygens_on_Hf": 0.43}}, "Si_O_Si_bridges": 47, "oxygens_on_one_Si": 2, "O_O_bonds": 0}, "structure_from_the_learned_potentials": {"cell_angstrom": [10.5, 10.5, 29.0], "elements": "O Si O O Si O O O Si O O O Si Si O O Si O O Si Si Si O O O O O O O Si Si O O Si O Si Si O Si O O O O O O O Si O O Si O Si O Si O Si O O O Si O O O Si O O Si Si O O O O O O Hf O O Hf O Hf O Hf O O Hf O O O O O O Hf O O Hf Hf O O Hf O Hf O O O O O O Hf Hf Hf O Hf O Hf Hf O Hf O O O O Hf O O O Hf Hf O O Hf O O O Hf O O Hf O O O Hf O O O O O O Ga O Ga O O Ga Ge O O O O Ga O O O Ga Ge Ga", "tags": "111010011110011110000000011011011100110100001000111110100110100100001011222122221211212122112121111122112111112221121122112212211222121112221221111111111111111111111", "positions_angstrom": [[0.361, 8.449, 12.62], [9.764, 9.537, 12.175], [5.994, 6.21, 9.223], [5.727, 4.44, 7.468], [2.868, 8.027, 11.157], [9.86, 3.636, 6.068], [4.069, 10.345, 7.806], [7.689, 7.8, 10.628], [0.69, 1.671, 12.019], [6.81, 3.844, 9.815], [6.185, 7.66, 12.878], [3.89, 1.062, 5.464], [5.192, 7.603, 6.252], [6.09, 0.93, 11.042], [0.872, 4.951, 10.248], [3.246, 5.684, 9.205], [1.674, 6.092, 9.392], [2.062, 2.992, 5.816], [9.553, 6.292, 6.226], [6.739, 4.906, 8.625], [4.602, 10.347, 6.261], [10.162, 10.208, 6.694], [0.714, 2.523, 8.004], [4.682, 3.587, 5.38], [3.867, 2.398, 7.722], [8.365, 9.108, 12.866], [2.218, 1.368, 12.448], [0.279, 1.008, 5.896], [8.896, 2.278, 9.298], [8.54, 8.668, 9.547], [3.622, 2.554, 6.103], [1.673, 7.551, 10.14], [4.722, 1.11, 11.889], [7.108, 8.566, 11.96], [6.201, 0.14, 6.429], [4.479, 6.776, 9.096], [1.049, 7.073, 13.142], [0.58, 1.506, 10.42], [4.22, 1.172, 8.748], [3.1, 1.109, 9.899], [7.399, 4.626, 5.492], [4.439, 8.884, 5.554], [8.222, 4.952, 7.939], [5.248, 6.187, 5.457], [5.67, 1.21, 9.474], [1.017, 6.368, 7.933], [5.783, 4.693, 5.875], [9.318, 7.638, 8.561], [0.154, 5.82, 12.588], [0.006, 4.562, 11.593], [2.916, 9.576, 11.533], [3.255, 0.645, 11.451], [10.201, 0.546, 12.64], [8.778, 4.847, 6.392], [6.468, 9.903, 11.302], [7.301, 9.563, 6.931], [8.658, 9.953, 6.153], [0.488, 3.227, 12.4], [2.576, 7.146, 12.498], [10.303, 7.266, 7.317], [7.331, 1.926, 11.408], [10.142, 0.188, 8.248], [4.367, 7.405, 7.622], [8.047, 3.044, 10.453], [7.586, 9.566, 8.534], [0.325, 8.695, 6.663], [10.347, 1.604, 9.015], [0.586, 2.57, 6.388], [8.982, 4.153, 11.188], [6.732, 8.081, 6.529], [9.523, 9.539, 10.54], [4.266, 7.759, 10.362], [8.753, 9.462, 21.606], [5.254, 6.739, 21.805], [1.755, 8.213, 23.191], [8.651, 7.824, 18.246], [3.496, 1.818, 23.615], [0.0, 0.377, 22.085], [5.247, 4.21, 21.608], [0.001, 5.626, 22.092], [0.091, 4.818, 16.56], [5.256, 8.212, 23.195], [3.623, 5.402, 19.976], [8.727, 2.763, 17.71], [7.002, 0.375, 22.092], [3.367, 8.164, 19.553], [7.0, 1.815, 23.62], [8.489, 3.305, 14.804], [0.004, 9.508, 23.558], [1.752, 6.739, 21.803], [1.176, 6.898, 14.732], [8.597, 4.033, 19.49], [1.75, 1.489, 21.799], [1.603, 9.636, 15.012], [8.748, 2.962, 23.196], [1.694, 9.298, 19.383], [1.697, 0.228, 17.889], [3.459, 0.13, 19.92], [6.972, 1.292, 18.189], [5.25, 0.044, 18.06], [1.748, 2.961, 23.192], [7.007, 9.509, 23.568], [1.839, 5.551, 18.194], [8.863, 0.249, 18.032], [3.503, 7.069, 23.615], [7.076, 2.699, 19.718], [3.592, 1.168, 16.202], [5.259, 4.046, 19.471], [10.486, 1.555, 18.155], [3.527, 6.711, 18.169], [0.0, 1.814, 23.616], [3.502, 5.626, 22.09], [8.753, 6.739, 21.804], [3.605, 1.459, 18.297], [1.834, 4.055, 19.554], [8.751, 1.492, 21.803], [10.446, 6.568, 18.216], [0.108, 8.085, 19.717], [3.506, 9.511, 23.566], [0.005, 7.066, 23.619], [10.467, 2.919, 19.622], [8.95, 9.362, 19.497], [5.259, 9.46, 21.61], [5.252, 1.488, 21.806], [4.718, 5.135, 17.632], [8.755, 8.213, 23.193], [7.001, 5.624, 22.093], [10.347, 5.417, 19.868], [3.732, 7.538, 16.353], [3.501, 0.375, 22.089], [6.991, 4.257, 23.569], [1.758, 9.46, 21.605], [4.971, 9.486, 14.762], [5.248, 2.963, 23.194], [7.043, 10.262, 19.858], [0.07, 0.166, 19.906], [5.153, 9.24, 19.529], [8.742, 4.212, 21.611], [7.005, 7.065, 23.62], [1.748, 4.21, 21.609], [5.445, 7.59, 14.73], [10.493, 4.257, 23.566], [3.497, 4.26, 23.566], [6.948, 5.276, 19.938], [6.853, 7.13, 15.968], [4.639, 5.77, 14.562], [0.579, 1.95, 16.057], [8.91, 4.127, 16.355], [8.435, 5.367, 17.762], [5.095, 0.672, 15.18], [6.789, 1.213, 16.155], [5.282, 2.557, 18.051], [1.468, 3.641, 16.264], [4.608, 4.645, 15.846], [3.108, 3.81, 15.616], [1.9, 2.783, 17.964], [6.235, 3.98, 15.946], [3.527, 2.882, 19.823], [1.863, 0.62, 15.868], [1.428, 7.961, 17.615], [5.686, 7.536, 18.634], [5.687, 1.99, 14.007], [2.054, 8.09, 15.774], [6.903, 2.637, 15.024], [7.152, 6.851, 17.695]]}, "structure_after_r2SCAN": {"cell_angstrom": [10.5, 10.5, 29.0], "elements": "O Si O O Si O O O Si O O O Si Si O O Si O O Si Si Si O O O O O O O Si Si O O Si O Si Si O Si O O O O O O O Si O O Si O Si O Si O Si O O O Si O O O Si O O Si Si O O O O O O Hf O O Hf O Hf O Hf O O Hf O O O O O O Hf O O Hf Hf O O Hf O Hf O O O O O O Hf Hf Hf O Hf O Hf Hf O Hf O O O O Hf O O O Hf Hf O O Hf O O O Hf O O Hf O O O Hf O O O O O O Ga O Ga O O Ga Ge O O O O Ga O O O Ga Ge Ga", "tags": "111010011110011110000000011011011100110100001000111110100110100100001011222122221211212122112121111122112111112221121122112212211222121112221221111111111111111111111", "positions_angstrom": [[0.336, 8.493, 12.6], [9.754, 9.595, 12.15], [5.994, 6.209, 9.227], [5.727, 4.44, 7.468], [2.879, 8.045, 11.151], [9.86, 3.636, 6.068], [4.069, 10.345, 7.806], [7.705, 7.816, 10.642], [0.718, 1.704, 12.001], [6.825, 3.864, 9.828], [6.127, 7.833, 12.863], [3.89, 1.062, 5.464], [5.192, 7.603, 6.252], [6.1, 0.984, 11.019], [0.866, 5.011, 10.273], [3.242, 5.695, 9.219], [1.675, 6.122, 9.391], [2.062, 2.992, 5.816], [9.553, 6.292, 6.226], [6.739, 4.906, 8.625], [4.602, 10.347, 6.261], [10.162, 10.208, 6.694], [0.714, 2.523, 8.004], [4.682, 3.587, 5.38], [3.867, 2.398, 7.722], [8.347, 9.202, 12.843], [2.238, 1.389, 12.452], [0.279, 1.008, 5.896], [8.905, 2.284, 9.324], [8.545, 8.676, 9.537], [3.622, 2.554, 6.103], [1.685, 7.588, 10.129], [4.754, 1.112, 11.923], [7.107, 8.646, 11.921], [6.201, 0.14, 6.429], [4.479, 6.776, 9.096], [1.041, 7.138, 13.139], [0.61, 1.521, 10.409], [4.22, 1.172, 8.748], [3.123, 1.095, 9.918], [7.399, 4.626, 5.492], [4.439, 8.884, 5.554], [8.222, 4.952, 7.939], [5.248, 6.187, 5.457], [5.668, 1.276, 9.467], [1.017, 6.368, 7.933], [5.783, 4.693, 5.875], [9.318, 7.638, 8.561], [0.166, 5.845, 12.643], [0.019, 4.604, 11.613], [2.935, 9.586, 11.569], [3.282, 0.651, 11.469], [10.204, 0.598, 12.62], [8.778, 4.847, 6.392], [6.496, 9.954, 11.2], [7.301, 9.563, 6.931], [8.658, 9.953, 6.153], [0.532, 3.262, 12.388], [2.563, 7.177, 12.499], [10.303, 7.266, 7.317], [7.336, 1.967, 11.426], [10.142, 0.188, 8.248], [4.367, 7.405, 7.622], [8.064, 3.073, 10.466], [7.586, 9.566, 8.534], [0.325, 8.695, 6.663], [10.347, 1.604, 9.015], [0.586, 2.57, 6.388], [8.998, 4.178, 11.212], [6.732, 8.081, 6.529], [9.523, 9.568, 10.522], [4.273, 7.769, 10.36], [8.794, 9.77, 21.569], [5.295, 7.048, 21.768], [1.795, 8.522, 23.154], [8.68, 8.154, 18.224], [3.536, 2.126, 23.578], [0.041, 0.685, 22.048], [5.288, 4.518, 21.571], [0.041, 5.934, 22.055], [0.119, 5.098, 16.579], [5.297, 8.521, 23.158], [3.67, 5.722, 19.944], [8.755, 3.094, 17.67], [7.042, 0.684, 22.055], [3.397, 8.492, 19.486], [7.04, 2.123, 23.583], [8.536, 3.604, 14.768], [0.045, 9.817, 23.521], [1.792, 7.047, 21.766], [1.168, 7.085, 14.747], [8.638, 4.353, 19.445], [1.791, 1.798, 21.762], [1.614, 9.913, 14.969], [8.789, 3.27, 23.159], [1.718, 9.613, 19.331], [1.73, 0.545, 17.845], [3.494, 0.452, 19.883], [7.001, 1.609, 18.128], [5.282, 0.366, 18.021], [1.789, 3.269, 23.155], [7.048, 9.817, 23.531], [1.883, 5.899, 18.179], [8.894, 0.581, 18.007], [3.544, 7.377, 23.578], [7.125, 3.013, 19.673], [3.617, 1.466, 16.16], [5.299, 4.357, 19.438], [10.514, 1.88, 18.104], [3.582, 7.031, 18.12], [0.041, 2.122, 23.579], [3.542, 5.934, 22.053], [8.794, 7.048, 21.767], [3.641, 1.78, 18.251], [1.872, 4.383, 19.511], [8.791, 1.8, 21.766], [10.474, 6.898, 18.178], [0.139, 8.405, 19.692], [3.547, 9.82, 23.529], [0.046, 7.375, 23.582], [10.507, 3.237, 19.574], [8.981, 9.69, 19.46], [5.3, 9.768, 21.573], [5.292, 1.796, 21.769], [4.787, 5.458, 17.607], [8.796, 8.521, 23.156], [7.042, 5.933, 22.056], [10.384, 5.734, 19.831], [3.726, 7.832, 16.299], [3.542, 0.684, 22.052], [7.032, 4.566, 23.532], [1.798, 9.769, 21.568], [4.97, 9.81, 14.701], [5.289, 3.272, 23.157], [7.074, 10.581, 19.829], [0.108, 0.488, 19.868], [5.182, 9.57, 19.491], [8.783, 4.52, 21.574], [7.046, 7.374, 23.583], [1.789, 4.518, 21.572], [5.434, 7.902, 14.712], [10.534, 4.566, 23.528], [3.538, 4.569, 23.529], [6.994, 5.593, 19.912], [6.864, 7.505, 15.944], [4.687, 6.056, 14.552], [0.626, 2.247, 16.032], [8.921, 4.456, 16.316], [8.461, 5.703, 17.721], [5.109, 0.998, 15.1], [6.815, 1.528, 16.101], [5.312, 2.88, 18.017], [1.506, 3.946, 16.235], [4.671, 4.936, 15.825], [3.161, 4.116, 15.633], [1.942, 3.112, 17.937], [6.303, 4.282, 15.933], [3.564, 3.203, 19.785], [1.897, 0.896, 15.82], [1.41, 8.299, 17.562], [5.723, 7.868, 18.605], [5.679, 2.358, 13.966], [2.028, 8.353, 15.713], [6.94, 2.952, 14.968], [7.189, 7.19, 17.654]]}, "run_times": ["melt and quench of 2 cells with the learned potential PET-MAD, 64 runs (165 atoms): 2,608 to 5,691 s each on 4 vCPUs (AMD EPYC, Intel Xeon).", "r²SCAN relaxation, 128 runs (165 atoms): 103 to 816 s each on 16 vCPUs (AMD EPYC, Intel Xeon).", "HSE06 single point, 4 runs (165 atoms): 396 to 759 s each on 16 vCPUs (AMD EPYC)."]}